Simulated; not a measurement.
{"formula": "ZrAl", "space_group": "Pbcm", "property": "relaxed structure and formation energy", "method": {"name": "r²SCAN", "program": "dft", "known_error": "On alloys and other crystals with few anions or none in our tests, it missed measured formation enthalpies by 0.05 eV per atom and volumes by 1.5% on average. Its competing phases and elements may have used any of our builds. Put on one zero, their energies agreed within 0.13 meV per atom in nine of ten, but about one magnetic run in fifty ended in another state."}, "notes": ["A learned potential took the relaxation's first steps, and DFT finished it. No distortion of lower symmetry was looked for, except any that an order of spins or orbitals brings, so the crystal may be unstable against one.", "The hull is built from a list of measured and predicted phases of these elements, in the same method. Most of those were relaxed by a learned potential and then loosely by DFT, which in a few left the potential's cell as it was.", "In our tests the cohesive energies of 22 transition metals missed by 0.4 eV per atom on average, and a compound carries its elements' errors in proportion.", "The states at the Fermi level are averaged over about 0.1 eV.", "A label such as Zr1 counts that element's sites, in the structure's order.", "The formation energy is relative to ω-Zr (lower in r²SCAN than its usual form) and fcc Al."], "structure": {"cell": {"a": 9.482, "b": 8.735, "c": 5.691}, "sites": [["Zr", "4c", 0.1145, 0.25, 0], ["Zr", "4d", 0.1898, 0.6357, 0.25], ["Zr", "4d", 0.3823, 0.0288, 0.25], ["Al", "4c", 0.5673, 0.25, 0], ["Al", "4d", 0.0864, 0.9511, 0.25], ["Al", "4d", 0.3543, 0.3709, 0.25]], "relaxed_in": "r²SCAN", "before_relaxation": {"source": "a calculated one from the Alexandria database", "space_group": "Pbcm", "cell": {"a": 9.489, "b": 8.75, "c": 5.705}, "sites": [["Zr", "4c", 0.1142, 0.25, 0], ["Zr", "4d", 0.1887, 0.6362, 0.25], ["Zr", "4d", 0.3828, 0.0295, 0.25], ["Al", "4c", 0.5688, 0.25, 0], ["Al", "4d", 0.0871, 0.9513, 0.25], ["Al", "4d", 0.3538, 0.3718, 0.25]]}}, "values": {"formation_energy_eV_per_atom": -0.499, "energy_above_hull_meV_per_atom": 43, "cohesive_energy_eV_per_atom": 5.14, "band_gap_eV": 0.0, "states_at_fermi_level_per_eV_per_atom": 0.54, "unenhanced_sommerfeld_coefficient_mJ_per_K2_per_mol_of_atoms": 1.26, "density_g_per_cm3": 5.0, "volume_Å3_per_atom": 19.64, "magnetic_order": "none", "dimensions_of_bonding": 3, "is_polar": false, "nearest_neighbours_Å": {"Al–Al": 2.69, "Zr–Al": 2.79, "Zr–Zr": 2.85}, "neighbours": {"Zr1": "8 Zr (2 at 2.85 and 6 at 3.37 to 3.73 Å) and 6 Al (2 at 2.88, 2 at 2.96 and 2 at 2.99 Å)", "Zr2": "7 Al at 2.79 to 3.10 Å and 8 Zr at 3.37 to 3.73 Å", "Zr3": "9 Al at 2.85 to 3.00 Å and 6 Zr (2 at 3.49, 2 at 3.65 and 2 at 3.67 Å)", "Al1": "4 Al (2 at 2.69 and 2 at 2.85 Å) and 6 Zr (2 at 2.86, 2 at 2.88 and 2 at 2.97 Å)", "Al2": "9 Zr at 2.89 to 3.10 Å", "Al3": "2 Al at 2.69 Å and 7 Zr at 2.79 to 3.00 Å"}, "lowest_mixture_of_other_formulas": [{"formula": "Zr6Al7", "space_group": "R-3m", "share_of_atoms": 0.65, "formation_energy_eV_per_atom": -0.558, "structure_is_by_analogy": true}, {"formula": "Zr4Al3", "space_group": "P6/mmm", "share_of_atoms": 0.35, "formation_energy_eV_per_atom": -0.512, "structure_is_from": "the Materials Project"}], "energy_above_that_mixture_meV_per_atom": 43}, "measured": ["Measured on ZrAl (Cmcm): band gap 0 eV (metallic, no gap).", "Measured on ZrAl (Cmcm): density 5.022 g/cm³ (X-ray density).", "Measured on ZrAl (Cmcm): density 5.02 g/cm³ (X-ray density, Guinier X-ray diffraction).", "Measured on AlZr (Cmcm): formation enthalpy -85 kJ/mol.", "Measured on ZrAl (Cmcm): formation enthalpy -106 kJ/mol (Knudsen effusion)."], "notes_on_the_results": {"notes": ["Another structure of this formula, one from the Materials Project in space group Cmcm, lies 20 meV per atom below the crystal. That structure has a formation energy of −0.519 eV per atom and 19.6 Å³ per atom, and is listed with 4 atoms in its primitive cell. On its own mesh of k-points, that structure's gap is zero in r²SCAN. The Materials Project or the COD lists a sample in that space group.", "No lower state came from starting with parallel or opposed spins. The first, coarse run had moments, which died in the relaxation."]}, "run_times": {"relaxation_and_ground_state": ["The learned potential PET-MAD, first guess at the structure, which DFT may not use (24 atoms): 10 s on 4 vCPUs (AMD EPYC).", "r²SCAN single point, 3 runs (24 atoms): from 29 s (72 k-points, light settings) to 53 s (24 k-points, spin-polarised) on 4 vCPUs (Intel Xeon), summing to 1.9 min.", "r²SCAN single point, 9 runs: from 9 s (24 atoms, 72 k-points, spin-polarised, light settings) to 82 s (48 atoms, 32 k-points, spin-polarised, light settings) on 16 vCPUs, summing to 4.3 min.", "r²SCAN relaxation, 2 runs (24 atoms, 90 k-points, spin-polarised, 6 steps): 42 to 59 s each on 16 vCPUs (Intel Xeon).", "r²SCAN single point with band energies (24 atoms, 90 k-points, bands at 120 k-points): 23 s on 16 vCPUs (Intel Xeon).", "Together these used 1.8 vCPU-hours."]}}